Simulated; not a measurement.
{"formula": "InAl3As4", "space_group": "P-43m", "property": "a dopant's or impurity's charge states, levels and formation energy", "of": {"defect": "interstitial Si"}, "series": ["Guests between the atoms in InAl3As4 (P-43m)", "Si between the atoms in different crystals"], "results": {"r²SCAN": {"method": {"name": "r²SCAN supercell at one k-point, searched from several starting structures in PBEsol, corrected for its size, and set against HSE06's band edges, with the energies of the states that are stable or nearly so from a larger supercell of 96 atoms", "program": "VASP 6.6.1 for the supercells and the alignment of the band edges, and our DFT code for the host's permittivities, gap in HSE06 and competing phases, with our own scripts for the search, the relaxations and the size correction", "known_error": "As it's run here, against 10 measured levels of interstitials (all in Si or Ge), this method was 0.08 eV off on average, or 7% of the gap (18% at worst), where guessing mid-gap is 27% off. Any that it didn't find in the gap (2) count as at its edge. That passed our mark. The tests of the method as it's run here weren't blind: the calculation, and our rules for which values count, were refined after results on those cases had been seen, though nothing was fitted to them. Formation energies were checked only for 8 interstitial 3d metals in Si, and were 0.43 eV (16%) from measured ones on average, and mostly too low.", "formation_energies": "They are VASP's, all lowered by 0.01 eV, which is our DFT code's difference from it on single points at a charge of 0, each with its own elements. That is because VASP's PAW files here are lighter."}, "values": {"host_band_gap_in_HSE06_eV": 2.15, "stable_charges": [4, 2, 0, -2], "further_charges_may_be_stable": true, "transition_levels": [{"charges": "+4/+2", "above_valence_band_eV": 0.34, "below_conduction_band_eV": 1.81}, {"charges": "+2/0", "above_valence_band_eV": 0.99, "below_conduction_band_eV": 1.16}, {"charges": "0/-2", "above_valence_band_eV": 1.92, "below_conduction_band_eV": 0.23}], "formation_energy_with_fermi_level_at_valence_band_top_eV": {"+4": 1.23, "+3": 1.79, "+2": 1.92, "+1": 3.03, "0": 3.91, "-1": 5.86, "-2": 7.75}, "formation_energy_with_fermi_level_in_mid_gap_eV": 3.91, "growth_for_these_energies": {"favours_the_defect": "most", "chemical_potentials_from_elements_at_0_K_eV": {"Si": 0.0}, "in_equilibrium_with": ["elemental Si"]}}, "bader_charges": {"method": "Bader's partition of r²SCAN's density in our DFT code, on VASP's structures and spins, in units of e. They are usually much smaller than formal charges.", "by_the_cell's_charge": {"+4": {"guest": 1.14, "nearest_neighbours": [{"element": "As", "count": 4, "mean_charge": -1.48, "in_the_perfect_crystal": -1.78}]}, "+2": {"guest": 0.18, "nearest_neighbours": [{"element": "In", "count": 1, "mean_charge": 0.82, "in_the_perfect_crystal": 0.83}, {"element": "Al", "count": 3, "mean_charge": 2.07, "in_the_perfect_crystal": 2.09}, {"element": "As", "count": 6, "mean_charge": -1.62, "in_the_perfect_crystal": -1.78}]}, "0": {"guest": -0.26, "nearest_neighbours": [{"element": "In", "count": 1, "mean_charge": 0.88, "in_the_perfect_crystal": 0.83}, {"element": "Al", "count": 1, "mean_charge": 1.94, "in_the_perfect_crystal": 2.09}, {"element": "As", "count": 2, "mean_charge": -1.55, "in_the_perfect_crystal": -1.78}]}, "−2": {"guest": -0.15, "nearest_neighbours": [{"element": "In", "count": 1, "mean_charge": 0.79, "in_the_perfect_crystal": 0.83}, {"element": "Al", "count": 1, "mean_charge": 1.76, "in_the_perfect_crystal": 2.09}, {"element": "As", "count": 2, "mean_charge": -1.61, "in_the_perfect_crystal": -1.78}]}}}, "second_code": {"method": "Our DFT code repeated the stable states in r²SCAN as single points on VASP's structures and spins, with its own PAW files and its own energies of the elements. It then searched each for a lower electronic state, with the spin free and the atoms held. The structures, the band edges, any change in a larger supercell and any hydrogen-like estimate are taken from the first calculation, so those aren't checked.", "levels_above_valence_band": {"(+4/+2)": {"VASP_eV": 0.34, "dft_eV": 0.36, "difference_as_percent_of_the_gap": 0.9}, "(+2/0)": {"VASP_eV": 0.99, "dft_eV": 1.0, "difference_as_percent_of_the_gap": 0.3}, "(0/−2)": {"VASP_eV": 1.92, "dft_eV": 1.92, "difference_as_percent_of_the_gap": 0.0}}, "formation_energy_from_the_elements_in_mid_gap": {"VASP_eV": 3.92, "dft_eV": 3.91, "difference_as_percent": -0.3}, "search_by_charge": {"+4": "It found no state more than 0.05 eV lower.", "+2": "It found no state more than 0.05 eV lower.", "0": "It found no state more than 0.05 eV lower.", "−2": "It found no state more than 0.05 eV lower."}}, "g0w0": {"method": "Our DFT code ran G₀W₀ from r²SCAN, without spin–orbit coupling, on the host's own cell, with a k-mesh of 3×3×3, and on the defect's closed shells, with the supercell's 48 sites and one k-point. A closed shell's quasiparticle gives the level with the atoms held, and our own code corrects that for the cell's size, taking its charge as a point. VASP's energy of the relaxation that follows is added where an electron leaves, and subtracted where one arrives. A level that takes several electrons at once is the mean of its steps. These levels weren't converged in the cell's size or checked against measurements, and a d or f level can depend strongly on the functional from which G₀W₀ starts.", "host's_gap_eV": 2.34, "levels": {"(+4/+2)": {"r²SCAN's_level_as_percent_of_HSE06's_gap": 16, "G₀W₀'s_level_above_its_valence_band_eV": 0.28, "as_percent_of_its_gap": 12, "steps": [{"from_charge": 4, "to_charge": 3, "G₀W₀'s_level_with_the_atoms_held_eV": 0.71, "r²SCAN's_relaxation_energy_eV": 0.08, "change_in_a_larger_supercell_eV": -0.05}, {"from_charge": 2, "to_charge": 3, "G₀W₀'s_level_with_the_atoms_held_eV": -0.93, "r²SCAN's_relaxation_energy_eV": 0.93, "change_in_a_larger_supercell_eV": -0.03, "doubt": "The guest has a host atom's site at a charge of +3 but not at +2, so this relaxation energy includes that rearrangement."}]}, "(+2/0)": {"r²SCAN's_level_as_percent_of_HSE06's_gap": 46, "G₀W₀'s_level_above_its_valence_band_eV": 1.07, "as_percent_of_its_gap": 46, "steps": [{"from_charge": 2, "to_charge": 1, "G₀W₀'s_level_with_the_atoms_held_eV": 1.56, "r²SCAN's_relaxation_energy_eV": 0.33}, {"from_charge": 0, "to_charge": 1, "G₀W₀'s_level_with_the_atoms_held_eV": 0.52, "r²SCAN's_relaxation_energy_eV": 0.24, "change_in_a_larger_supercell_eV": 0.16}]}, "(0/−2)": {"r²SCAN's_level_as_percent_of_HSE06's_gap": 89, "G₀W₀'s_level_above_its_valence_band_eV": 2.06, "as_percent_of_its_gap": 88, "steps": [{"from_charge": 0, "to_charge": -1, "G₀W₀'s_level_with_the_atoms_held_eV": 2.42, "r²SCAN's_relaxation_energy_eV": 0.36, "change_in_a_larger_supercell_eV": 0.09}, {"from_charge": -2, "to_charge": -1, "G₀W₀'s_level_with_the_atoms_held_eV": 1.5, "r²SCAN's_relaxation_energy_eV": 0.38, "change_in_a_larger_supercell_eV": 0.1}]}}}}, "HSE06": {"method": {"name": "HSE06 supercell at one k-point, with the atoms relaxed from where r²SCAN left them after a search in PBEsol, and corrected for its size, with r²SCAN's changes of energy in a larger supercell of 96 atoms", "program": "Our DFT code, after the semilocal runs in VASP 6.6.1, with our own scripts for the search, the relaxations and the size correction", "known_error": "As it's run here, against 9 measured levels of interstitials (all in Si or Ge), this method was 0.13 eV off on average, or 12% of the gap (28% at worst), where guessing mid-gap is 26% off. Any that it didn't find in the gap (2) count as at its edge. That missed our pass mark, since it lacked over a fifth of the levels. It gave no value for 1 more. The tests of the method as it's run here weren't blind: the calculation, and our rules for which values count, were refined after results on those cases had been seen, though nothing was fitted to them."}, "values": {"host_band_gap_eV": 2.15, "stable_charges": [4, 2, 0, -2], "further_charges_may_be_stable": true, "transition_levels": [{"charges": "+4/+2", "above_valence_band_eV": 0.32, "below_conduction_band_eV": 1.83}, {"charges": "+2/0", "above_valence_band_eV": 0.99, "below_conduction_band_eV": 1.16}, {"charges": "0/-2", "above_valence_band_eV": 1.92, "below_conduction_band_eV": 0.23}]}}, "DD-RSH-CAM": {"method": {"name": "DD-RSH-CAM supercell at one k-point, with the atoms relaxed from where r²SCAN left them after a search in PBEsol, and corrected for its size, with r²SCAN's changes of energy in a larger supercell of 96 atoms", "program": "Our DFT code, after the semilocal runs in VASP 6.6.1, with our own scripts for the search, the relaxations and the size correction", "known_error": "As it's run here, against 9 measured levels of interstitials (all in Si or Ge), this method was 0.23 eV off on average, or 20% of the gap (54% at worst), and mostly too high, where guessing mid-gap is 26% off. Any that it didn't find in the gap (2) count as at its edge. That missed our pass mark, since it lacked over a fifth of the levels. It gave no value for 1 more. The tests of the method as it's run here weren't blind: the calculation, and our rules for which values count, were refined after results on those cases had been seen, though nothing was fitted to them."}, "values": {"host_band_gap_eV": 2.26, "stable_charges": [4, 2, 0, -2], "further_charges_may_be_stable": true, "transition_levels": [{"charges": "+4/+2", "above_valence_band_eV": 0.35, "below_conduction_band_eV": 1.9}, {"charges": "+2/0", "above_valence_band_eV": 1.09, "below_conduction_band_eV": 1.17}, {"charges": "0/-2", "above_valence_band_eV": 1.98, "below_conduction_band_eV": 0.27}]}}}, "formation_energy_from_the_elements_in_mid_gap": {"about": "The guest comes from its element at 0 K, and any atom that it replaces returns to its own, so no compound limits their chemical potentials. The Fermi level is in the middle of HSE06's gap, and each method has its own lowest charge there. The elements have r²SCAN's structures and magnetic orders in each method, but for weak moments and moves worth under 0.05 eV, and any change that r²SCAN found in a larger supercell is added in each. Unless it's noted otherwise, the r²SCAN and rev-vdW-DF2 values are VASP's, shifted by our DFT code's difference from it on single points in r²SCAN. The HSE06 value comes from the same code and supercells as its levels, with no dispersion forces. The rev-vdW-DF2 value comes from single points in VASP on r²SCAN's structures and spins, at each charge within 0.5 eV of the lowest in r²SCAN. HSE06's and rev-vdW-DF2's formation energies haven't been checked against measurements. The charge in mid-gap is 0 in r²SCAN, 0 in HSE06, +2 in rev-vdW-DF2.", "r²SCAN": {"program": "VASP, shifted towards our DFT code", "charge": 0, "energy_eV": 3.91}, "HSE06": {"program": "our DFT code", "charge": 0, "energy_eV": 3.81, "by_charge_with_fermi_level_at_valence_band_top_eV": {"+4": 1.19, "+2": 1.83, "0": 3.81, "−2": 7.65}}, "rev-vdW-DF2": {"program": "VASP, shifted towards our DFT code", "charge": 2, "energy_eV": 3.57}, "agreement": {"on_the_sign": "they agree", "spread_eV": 0.34, "spread_as_percent_of_the_mean_size": 9}}, "explaining_quantities": {"about": "These are for the first supercell, and the charges that came out stable, except those whose energy is only an estimate. Each functional relaxes from the last one's structure, and stops once it's predicted to gain under 8 meV more (16 in r²SCAN, after its first step), so distances may be a few hundredths of an Å off its own minimum, or still the last one's. One k-point can split bonds that should be equal, by as much as 6% for a soft centre in a narrow gap, and so a splitting of that size doesn't show a real distortion. A guest's move off its site may be false too. Orbitals are Kohn–Sham ones at the supercell's one k-point, which misses the band edges, and count from that functional's own valence-band top with no correction for the cell's charge, so they aren't transition levels. The nearest atoms needn't all be bonded.", "host_band_edges_on_r²SCAN's_structure_with_the_mean_potentials_aligned": {"r²SCAN": {"valence_band_top_eV": 0.0, "conduction_band_bottom_eV": 1.87}, "HSE06": {"valence_band_top_eV": -0.21, "conduction_band_bottom_eV": 1.94}}, "host_static_permittivity_in_r²SCAN_principal_values": [11.2, 11.2, 11.2], "r²SCAN": {"moments_and_shares": "within VASP's atomic spheres", "by_charge": {"+4": {"nearest_atoms_Å": {"As": [2.37, 2.38, 2.46, 2.46]}, "largest_move_of_a_host_atom_Å": 2.95, "the_cell's_moment_μB": 0, "highest_filled_orbital": {"eV": -0.6, "percent_on_the_guest": 0}, "lowest_empty_orbital": {"eV": 1.25, "percent_on_the_guest": 9}}, "+2": {"nearest_atoms_Å": {"Al": [2.65, 2.65, 2.67], "As": [2.77, 2.79, 2.8, 2.96, 2.96, 2.99], "In": [2.83]}, "largest_move_of_a_host_atom_Å": 0.25, "the_cell's_moment_μB": 0, "highest_filled_orbital": {"eV": -0.41, "percent_on_the_guest": 20}, "lowest_empty_orbital": {"eV": 1.57, "percent_on_the_guest": 29}}, "0": {"nearest_atoms_Å": {"Al": [2.31], "As": [2.38, 2.38], "In": [2.94]}, "largest_move_of_a_host_atom_Å": 1.0, "the_cell's_moment_μB": 0, "highest_filled_orbital": {"eV": 0.48, "percent_on_the_guest": 28}, "lowest_empty_orbital": {"eV": 1.93, "percent_on_the_guest": 0}}, "-2": {"nearest_atoms_Å": {"Al": [2.35], "As": [2.37, 2.39], "In": [2.74]}, "largest_move_of_a_host_atom_Å": 1.27, "the_cell's_moment_μB": 0, "highest_filled_orbital": {"eV": 0.88, "percent_on_the_guest": 5}, "lowest_empty_orbital": {"eV": 2.28, "percent_on_the_guest": 3}}}}, "HSE06": {"moments_and_shares": "Hirshfeld's and Voronoi's, in our DFT code", "by_charge": {"+4": {"nearest_atoms_Å": {"As": [2.37, 2.38, 2.45, 2.45]}, "largest_move_of_a_host_atom_Å": 2.96, "the_cell's_moment_μB": 0, "highest_filled_orbital": {"eV": -0.64, "percent_on_the_guest": 0}, "lowest_empty_orbital": {"eV": 1.55, "percent_on_the_guest": 5}}, "+2": {"nearest_atoms_Å": {"Al": [2.66, 2.67, 2.68], "As": [2.75, 2.78, 2.78, 2.94, 2.95, 2.96], "In": [2.84]}, "largest_move_of_a_host_atom_Å": 0.26, "the_cell's_moment_μB": 0, "highest_filled_orbital": {"percent_on_the_guest": 14}, "lowest_empty_orbital": {"eV": 1.97, "percent_on_the_guest": 23}}, "0": {"nearest_atoms_Å": {"Al": [2.31], "As": [2.38, 2.38], "In": [2.93]}, "largest_move_of_a_host_atom_Å": 1.01, "the_cell's_moment_μB": 0, "highest_filled_orbital": {"eV": 0.45, "percent_on_the_guest": 28}, "lowest_empty_orbital": {"eV": 2.23, "percent_on_the_guest": 2}}, "-2": {"nearest_atoms_Å": {"Al": [2.35], "As": [2.36, 2.39], "In": [2.72]}, "largest_move_of_a_host_atom_Å": 1.28, "the_cell's_moment_μB": 0, "highest_filled_orbital": {"eV": 0.88, "percent_on_the_guest": 5}, "lowest_empty_orbital": {"eV": 2.6, "percent_on_the_guest": 2}}}}, "DD-RSH-CAM": {"moments_and_shares": "Hirshfeld's and Voronoi's, in our DFT code", "by_charge": {"+4": {"nearest_atoms_Å": {"As": [2.36, 2.38, 2.45, 2.45]}, "largest_move_of_a_host_atom_Å": 2.96, "the_cell's_moment_μB": 0, "highest_filled_orbital": {"eV": -0.64, "percent_on_the_guest": 0}, "lowest_empty_orbital": {"eV": 1.64, "percent_on_the_guest": 5}}, "+2": {"nearest_atoms_Å": {"Al": [2.67, 2.67, 2.68], "As": [2.75, 2.77, 2.78, 2.94, 2.95, 2.96], "In": [2.85]}, "largest_move_of_a_host_atom_Å": 0.26, "the_cell's_moment_μB": 0, "highest_filled_orbital": {"eV": -0.45, "percent_on_the_guest": 13}, "lowest_empty_orbital": {"eV": 2.1, "percent_on_the_guest": 23}}, "0": {"nearest_atoms_Å": {"Al": [2.32], "As": [2.37, 2.38], "In": [2.93]}, "largest_move_of_a_host_atom_Å": 1.01, "the_cell's_moment_μB": 0, "highest_filled_orbital": {"eV": 0.45, "percent_on_the_guest": 27}, "lowest_empty_orbital": {"eV": 2.32, "percent_on_the_guest": 2}}, "-2": {"nearest_atoms_Å": {"Al": [2.36], "As": [2.36, 2.39], "In": [2.74]}, "largest_move_of_a_host_atom_Å": 1.28, "the_cell's_moment_μB": 0, "highest_filled_orbital": {"eV": 0.9, "percent_on_the_guest": 6}, "lowest_empty_orbital": {"eV": 2.69, "percent_on_the_guest": 2}}}}}, "structure": {"host": {"relaxed_in": "r²SCAN", "relaxed_by": "our DFT code", "cell": {"a": 5.781}, "sites": [["In", "1a", 0, 0, 0], ["Al", "3c", 0, 0.5, 0.5], ["As", "4e", 0.2605, 0.2605, 0.2605]], "starting_structure": "an ordered model of a disordered alloy, made by putting other elements into a structure from the Materials Project or the Crystallography Open Database and relaxing it with the learned potential PET-OMat"}, "defect_in_r²SCAN": {"supercell_vectors_Å": [[-5.781, -5.781, 5.781], [-5.781, 5.781, 5.781], [-5.781, 0.0, -11.561]], "the_16_nearest_atoms_from_the_guest_by_charge_Å": {"+4": [["As", 1.37, 1.36, 1.37], ["As", 1.39, -1.37, -1.37], ["As", -1.53, 1.35, -1.37], ["As", -1.53, -1.37, 1.35], ["Al", -3.08, -0.01, -0.01], ["In", -0.26, -2.8, -2.8], ["Al", 2.77, 2.87, -0.03], ["Al", 2.77, -0.06, 2.88], ["Al", 2.78, -2.89, 0.06], ["Al", 2.79, 0.03, -2.9], ["In", -0.13, 2.88, 2.9], ["Al", -3.01, 3.0, 0.03], ["Al", -3.0, -3.01, -0.06], ["Al", -3.0, 0.05, 3.02], ["In", -0.03, 2.99, -3.03], ["In", 0.0, -3.03, 3.01]], "+2": [["Al", 1.51, -1.48, -1.59], ["Al", -1.59, -1.48, 1.52], ["Al", 1.5, 1.61, 1.51], ["As", 0.02, -2.77, 0.02], ["As", 2.79, -0.01, 0.03], ["As", 0.03, -0.01, 2.8], ["In", -1.63, 1.65, -1.62], ["As", 0.01, -0.01, -2.96], ["As", -2.96, 0.0, 0.01], ["As", 0.01, 2.99, 0.02], ["Al", 1.44, -4.27, 1.44], ["Al", 4.31, -1.42, 1.45], ["Al", 1.45, -1.41, 4.32], ["In", -1.52, -4.27, -1.52], ["In", -1.49, 1.5, 4.32], ["In", 4.32, 1.51, -1.47]], "0": [["Al", 0.56, -2.17, -0.58], ["As", 2.12, 0.69, 0.82], ["As", -0.82, 0.66, -2.13], ["In", -1.96, -1.02, 1.94], ["Al", 0.61, 1.86, 2.33], ["Al", -2.34, 1.86, -0.65], ["As", -0.79, 3.19, 0.76], ["As", -0.98, -3.24, 0.93], ["As", -0.65, 0.3, 3.77], ["As", -3.78, 0.31, 0.64], ["Al", 3.57, 1.91, -0.72], ["Al", 0.7, 1.89, -3.58], ["In", 3.43, -1.16, 2.17], ["As", 2.14, -2.96, -2.17], ["In", -2.21, -1.17, -3.45], ["As", 2.14, 3.28, -2.17]], "-2": [["Al", -0.08, 2.19, -0.85], ["As", -1.96, -0.85, 1.04], ["As", 1.04, -1.01, -1.9], ["In", 1.87, 0.76, 1.86], ["Al", -0.44, -2.03, 2.55], ["Al", 2.59, -2.11, -0.45], ["As", 1.04, 3.15, 1.08], ["In", 1.75, 1.44, -2.72], ["As", 0.96, -3.32, 0.97], ["Al", -3.43, -2.02, -0.5], ["Al", -0.49, -2.05, -3.43], ["As", 3.94, -0.54, 0.91], ["As", 0.96, -0.53, 3.95], ["As", -2.06, 2.94, -1.97], ["In", -3.27, 1.06, 2.34], ["As", -1.88, -3.34, -1.88]]}}}, "notes": {"on all the methods": ["Charges from +4 to −2 were calculated, in a supercell of 48 atoms whose images lie 10.0 Å apart. There, at one mean-value k-point, away from Γ, VASP relaxed 249 defect structures with PBEsol, and then, with r²SCAN, the best at each charge that the defect held. A relaxation stops, often at its first step in the second functional, once it is predicted to gain under 4 meV more in the first or 8 meV in the second (16 after its first step), and that gain is counted. One that runs out of steps may have up to 50 meV left. The size correction (after Kumagai and Oba) uses a static permittivity of 11.2. Of the structures in PBEsol, 168 began from random places, at charges of +4, +3, +2, +1, 0, −1 and −2. An earlier best structure at each such charge was also relaxed further in PBEsol, towards a tolerance of 0.2 meV. Where PBEsol left other forms near the best there, the lowest few were relaxed in r²SCAN too. Last, 14 in PBEsol began from the best structure of a nearby charge. That stage, with its finds carried to nearby charges, lowered the first supercell's own state by 0.28 eV at −2. Since the first supercell's size can decide between close structures, three more of them, at charges of +2, 0 and −1, were relaxed in r²SCAN in a larger one too. No clearly lower state came of that.", "That near the conduction-band bottom, and at so high a charge, (0/−2) may not lie in the gap at all, given the error of the correction for the cell's size.", "Only its likeliest places and some random ones were calculated, so a lower one may have been missed.", "A guest that takes a host atom's site, and leaves that atom between the others, can count as this defect too, but the search often misses such forms. The values aren't compared with those of the two as separate defects, which may cost less.", "At a charge of +4 it has in effect taken one Al's site in the first supercell, so the atom without a site is the host's.", "Only the nearest neighbours are listed, so longer bonds may be left out.", "Every value leaves out spin–orbit coupling, which in r²SCAN narrows the host's gap by 0.10 eV (5%).", "The host was relaxed with its symmetry kept. On a coarser k-mesh that both codes took, VASP's gap with the supercell's PAW files differs from our DFT code's in HSE06 by +0.001 eV (+0.0%), and in DD-RSH-CAM by +0.015 eV (+0.7%).", "DD-RSH-CAM's share of exact exchange comes from the electronic permittivity in r²SCAN, and wasn't made self-consistent. Fitted to the screening in the random-phase approximation on r²SCAN's bands, its inverse range is 1.19 Å⁻¹.", "The search can still miss a lower structure. In 91 settled defects of a random sample, twelve further random starting structures at each charge that they held lowered the least energy at some Fermi level by over 0.1 eV in 11, in r²SCAN's first supercell. The median of those falls was 0.4 eV (17% of the gap), and the largest 1.9 eV. Counting unstable charges too, 27 of 424 states fell by over 0.1 eV. This record's search had one more round than was tested there, and how often that still misses a structure wasn't measured.", "At a charge of −2, the search's last stage replaced its earlier state, for a gain of under 0.5 eV. That earlier state could still be the lower in a larger supercell or a hybrid.", "To scale any error here, 0.1 eV is 4.6% of this crystal's gap in HSE06. The tests and other runs of ours that the methods' notes cite mostly used earlier builds of the programs."], "on r²SCAN": ["Aligned by the mean electrostatic potential, HSE06's valence-band top lies 0.21 eV below r²SCAN's, and its conduction-band bottom 0.07 eV above r²SCAN's, whose gap is 1.87 eV with the supercell's settings. Unless it is said below, a deep level stays put while those edges move, so its depth changes by that edge's shift.", "With r²SCAN, VASP also relaxed the states that are stable or nearly so in a larger supercell, of 96 atoms whose images lie 14.2 Å apart, and corrected them likewise. That changed their energies by −0.01 eV at +4, −0.06 eV at +3, −0.09 eV at +2, −0.09 eV at +1, +0.06 eV at 0, +0.15 eV at −1 and +0.25 eV at −2. The results include those changes, while the structures and the relaxation that follows a capture are the first cell's. Any other charge takes the change of the nearest one that was repeated. Counting from the valence-band top, the first cell alone gave (+4/+2) at 0.38 eV; (+2/0) at 0.92 eV; (0/−2) at 1.83 eV.", "The level (+4/+2) takes more than one electron at once (negative U), and there the charge +3 lies 0.22 eV higher. The level (+2/0) takes more than one electron at once (negative U), and there the charge +1 lies 0.11 eV higher. The level (0/−2) takes more than one electron at once, but there the charge −1 lies 0.03 eV higher, so near that a negative U isn't shown.", "At a charge of +2, it has 3 Al at 2.66 Å, 6 As at 2.77 to 2.99 Å and 1 In at 2.83 Å. At a charge of +4, it has 4 As at 2.37 to 2.46 Å, and one Al atom has moved 3.0 Å away from it. At a charge of 0, it has 1 Al at 2.31 Å, 2 As at 2.38 Å and 1 In at 2.94 Å, and one Al atom has moved 1.0 Å away from it. At a charge of −2, it has 1 Al at 2.35 Å, 2 As at 2.38 Å and 1 In at 2.74 Å, and one Al atom has moved 1.3 Å away from it.", "The atoms then move, by 3.8 amu^½ Å in mass-weighted distance, and give 0.33 eV to phonons, so the emission peaks at 0.78 eV. Of that relaxation, 0.04 eV is the correction for the cell's size, mostly for the ions' polarisation beyond it. The motion and its forces are only those within the cell. By the forces that set off that motion, the phonons' mean energy is 27 meV, and so the Huang–Rhys factor is 12. That makes the band 0.22 eV wide at half its height in the cold, and 0.32 eV at 300 K. The two states' parabolas cross 0.46 eV up, which is the classical barrier to capture without light. Any error in HSE06's gap passes into these energies. That isn't among the levels above, since the state at a charge of +1 misses being stable by 0.11 eV where it comes nearest. In that state, with one unpaired electron and 36% of the atoms' spin on one Si, it has 3 Al at 2.47 to 2.64 Å, 3 As at 2.66 to 3.01 Å and 1 In at 2.83 Å. Stiff modes rule the phonons' mean energy, so the Huang–Rhys factor is a lower bound. In our tests of an earlier version of this method in GaN, emission peaks were 0.15 to 0.9 eV too low, or 4 to 26% of its gap.", "The size correction reaches 2.8 eV in the first supercell, so the energy at a charge of +4 and +3 is less sure.", "The chemical potentials rest on energies at 0 K in r²SCAN, by our DFT code, of the elements, the host and any competing phases, each relaxed within its symmetry and searched for lower magnetic states in small cells. Those phases were picked from lists of known and predicted crystals by earlier calculations and learned potentials' estimates, so one may have been missed. Unmeasured cells that seem to be only the host with a little of the guest weren't counted."], "on HSE06": ["Our DFT code then relaxed the perfect cell and seven of the defect's structures in HSE06, on the same lattice. The perfect cell's atoms moved by up to 0.01 Å, which gained 0.00 eV, and the defect's structures were given the same moves beforehand. The valence-band top and the gap of 2.15 eV are HSE06's by our DFT code for the crystal's own cell, whose atoms were relaxed likewise, but on a k-mesh and with its symmetry kept. That hardly changed the gap.", "At each structure's end our DFT code searched for a lower electronic state, with the net spin free. The atoms were held in that search, so it can miss a state that is lower only once they have moved. For the states that count it found none more than 0.03 eV lower.", "With r²SCAN, VASP also relaxed the states that are stable or nearly so in a larger supercell, of 96 atoms whose images lie 14.2 Å apart, and corrected them likewise. That changed their energies by −0.01 eV at +4, −0.06 eV at +3, −0.09 eV at +2, −0.09 eV at +1, +0.06 eV at 0, +0.15 eV at −1 and +0.25 eV at −2. HSE06 wasn't run in that cell, and its energies at those charges are given the same changes. Any other charge takes the change of the nearest one that was repeated.", "As the Fermi level rises through the gap, the defect's charge goes from +4 to +2, then 0, then −2. (+4/+2) lies 0.32 eV above the valence-band top and 1.83 eV below the conduction-band bottom. It takes more than one electron at once (negative U), and there the charge +3 lies 0.23 eV higher. (+2/0) lies 0.99 eV above the valence-band top and 1.16 eV below the conduction-band bottom. It takes more than one electron at once (negative U), and there the charge +1 lies 0.17 eV higher. (0/−2) lies 1.92 eV above the valence-band top and 0.23 eV below the conduction-band bottom. It takes more than one electron at once, but there the charge −1 lies 0.07 eV higher, so near that a negative U isn't shown.", "Counting from the valence-band top, the study from r²SCAN's energies, in the same gap, has (+4/+2) at 0.34 eV; (+2/0) at 0.99 eV; (0/−2) at 1.92 eV.", "At a charge of +2, it has 3 Al at 2.67 Å, 6 As at 2.75 to 2.96 Å and 1 In at 2.84 Å. At a charge of +4, it has 4 As at 2.37 to 2.45 Å, and one Al atom has moved 3.0 Å away from it. At a charge of 0, it has 1 Al at 2.31 Å, 2 As at 2.38 Å and 1 In at 2.93 Å, and one Al atom has moved 1.0 Å away from it. At a charge of −2, it has 1 Al at 2.35 Å, 2 As at 2.36 to 2.39 Å and 1 In at 2.72 Å, and one Al atom has moved 1.3 Å away from it.", "The defect's own relaxation in HSE06 gained 0.01 eV at +4, 0.01 eV at +3, 0.01 eV at +2, 0.02 eV at +1, 0.01 eV at 0, 0.01 eV at −1 and 0.02 eV at −2.", "The following capture's numbers are only for information, and aren't settled, since one of its two states isn't counted as stable. At a charge of +1 the defect can capture a hole from the valence-band top, which frees 1.16 eV. The atoms then move, by 3.9 amu^½ Å in mass-weighted distance, and give 0.37 eV to phonons, so the emission peaks at 0.79 eV. Of that relaxation, 0.04 eV is the correction for the cell's size, mostly for the ions' polarisation beyond it. The motion and its forces are only those within the cell. By the forces that set off that motion, the phonons' mean energy is 28 meV, and so the Huang–Rhys factor is 13. That makes the band 0.24 eV wide at half its height in the cold, and 0.34 eV at 300 K. The two states' parabolas cross 0.43 eV up, which is the classical barrier to capture without light. Any error in HSE06's gap passes into these energies. This capture is at the level (+2/+1), 1.16 eV above the valence-band top and 0.99 eV below the conduction-band bottom. That isn't among the levels above, since the state at a charge of +1 misses being stable by 0.17 eV where it comes nearest. In that state, with one unpaired electron, it has 3 Al at 2.47 to 2.66 Å, 3 As at 2.64 to 3.00 Å and 1 In at 2.86 Å."], "on DD-RSH-CAM": ["Our DFT code then relaxed the perfect cell and seven of the defect's structures in DD-RSH-CAM, on the same lattice. The perfect cell's atoms hardly moved. The valence-band top and the gap of 2.26 eV are DD-RSH-CAM's by our DFT code for the crystal's own cell, whose atoms were relaxed likewise, but on a k-mesh and with its symmetry kept. That hardly changed the gap. DD-RSH-CAM's share of exact exchange falls from 100% at short range to 11% at long range, which is the inverse of the crystal's electronic permittivity, and is half way between at 0.4 Å.", "At each structure's end our DFT code searched for a lower electronic state, with the net spin free. The atoms were held in that search, so it can miss a state that is lower only once they have moved. For the states that count it found none more than 0.03 eV lower.", "With r²SCAN, VASP also relaxed the states that are stable or nearly so in a larger supercell, of 96 atoms whose images lie 14.2 Å apart, and corrected them likewise. That changed their energies by −0.01 eV at +4, −0.06 eV at +3, −0.09 eV at +2, −0.09 eV at +1, +0.06 eV at 0, +0.15 eV at −1 and +0.25 eV at −2. DD-RSH-CAM wasn't run in that cell, and its energies at those charges are given the same changes. Any other charge takes the change of the nearest one that was repeated.", "As the Fermi level rises through the gap, the defect's charge goes from +4 to +2, then 0, then −2. (+4/+2) lies 0.35 eV above the valence-band top and 1.90 eV below the conduction-band bottom. It takes more than one electron at once (negative U), and there the charge +3 lies 0.22 eV higher. (+2/0) lies 1.09 eV above the valence-band top and 1.17 eV below the conduction-band bottom. It takes more than one electron at once (negative U), and there the charge +1 lies 0.15 eV higher. (0/−2) lies 1.98 eV above the valence-band top and 0.27 eV below the conduction-band bottom. It takes more than one electron at once, but there the charge −1 lies 0.05 eV higher, so near that a negative U isn't shown.", "Counting from the valence-band top, the study from r²SCAN's energies, in HSE06's gap of 2.2 eV, has (+4/+2) at 0.34 eV; (+2/0) at 0.99 eV; (0/−2) at 1.92 eV. That puts (+4/+2) 1.81 eV, (+2/0) 1.16 eV and (0/−2) 0.23 eV below HSE06's conduction-band bottom.", "At a charge of +2, it has 3 Al at 2.67 Å, 6 As at 2.75 to 2.96 Å and 1 In at 2.85 Å. At a charge of +4, it has 4 As at 2.36 to 2.45 Å, and one Al atom has moved 3.0 Å away from it. At a charge of 0, it has 1 Al at 2.32 Å, 2 As at 2.38 Å and 1 In at 2.93 Å, and one Al atom has moved 1.0 Å away from it. At a charge of −2, it has 1 Al at 2.36 Å, 2 As at 2.36 to 2.39 Å and 1 In at 2.74 Å, and one Al atom has moved 1.3 Å away from it.", "The defect's own relaxation in DD-RSH-CAM gained 0.01 eV at +4, 0.00 eV at +3, 0.01 eV at +2, 0.02 eV at +1, 0.01 eV at 0, 0.01 eV at −1 and 0.02 eV at −2.", "The following capture's numbers are only for information, and aren't settled, since one of its two states isn't counted as stable. At a charge of +1 the defect can capture a hole from the valence-band top, which frees 1.23 eV. The atoms then move, by 3.9 amu^½ Å in mass-weighted distance, and give 0.36 eV to phonons, so the emission peaks at 0.88 eV. Of that relaxation, 0.04 eV is the correction for the cell's size, mostly for the ions' polarisation beyond it. The motion and its forces are only those within the cell. By the forces that set off that motion, the phonons' mean energy is 28 meV, and so the Huang–Rhys factor is 13. That makes the band 0.24 eV wide at half its height in the cold, and 0.34 eV at 300 K. The two states' parabolas cross 0.53 eV up, which is the classical barrier to capture without light. Any error in DD-RSH-CAM's gap passes into these energies. This capture is at the level (+2/+1), 1.23 eV above the valence-band top and 1.02 eV below the conduction-band bottom. That isn't among the levels above, since the state at a charge of +1 misses being stable by 0.15 eV where it comes nearest. In that state, with one unpaired electron and 39% of the atoms' spin on one Si and one As, it has 3 Al at 2.48 to 2.66 Å, 4 As at 2.63 to 3.02 Å and 1 In at 2.86 Å."]}, "run_times": ["HSE06 single point, with a search for lower states, in our DFT code, 2 runs (48 to 49 atoms): 68 to 124 s each on 8 vCPUs (AMD EPYC, Intel Xeon).", "HSE06 relaxation, with a search for lower states, in our DFT code, 8 runs (48 to 49 atoms): 80 to 439 s each on 8 vCPUs (AMD EPYC, Intel Xeon).", "HSE06 band edges of the host in our DFT code, 2 runs (8 atoms): 7 to 12 s each on 16 vCPUs (AMD EPYC).", "HSE06 relaxation of the host's own cell in our DFT code (8 atoms): 13 s on 8 vCPUs (AMD EPYC).", "DD-RSH-CAM single point, with a search for lower states, in our DFT code, 2 runs (48 to 49 atoms): 73 to 121 s each on 8 vCPUs (AMD EPYC).", "DD-RSH-CAM relaxation, with a search for lower states, in our DFT code, 8 runs (48 to 49 atoms): 56 to 846 s each on 8 vCPUs (AMD EPYC, Intel Xeon).", "DD-RSH-CAM band edges of the host in our DFT code, 2 runs (8 atoms): 8 to 15 s each on 16 vCPUs (AMD EPYC).", "DD-RSH-CAM relaxation of the host's own cell in our DFT code (8 atoms): 19 s on 8 vCPUs (AMD EPYC).", "HSE06 single point of a reference in our DFT code (2 atoms): 7 s on 8 vCPUs (AMD EPYC).", "r²SCAN single point, with a search for lower states, in our DFT code, 5 runs (48 to 49 atoms): 37 to 279 s each on 8 vCPUs (AMD EPYC, Intel Xeon).", "r²SCAN single point of a reference in our DFT code (2 atoms): 2 s on 8 vCPUs (AMD EPYC).", "G₀W₀ of the host in our DFT code (8 atoms): 47 s on 16 vCPUs (Intel Xeon).", "G₀W₀ of a doped supercell in our DFT code, 4 runs (49 atoms): 63 to 73 s each on 16 vCPUs (Intel Xeon)."]}